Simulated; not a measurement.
{"formula": "Au5InSi", "space_group": "P4/mmm", "property": "plasma frequency and Fermi velocity", "method": {"name": "r²SCAN", "program": "The DFT code and BoltzTraP2 26.3.1", "known_error": "In our tests on 28 metals, its plasma frequencies missed the measured ones by 13% in the median and were mostly too high, most of all in the magnets Fe and FeSn, at 1.7 and 2.6 times the measured."}, "notes": ["BoltzTraP2 interpolated the bands from 165 irreducible k-points. The sums over the Fermi surface are at 300 K, without spin–orbit coupling. The plasma frequency is Drude's, unscreened. All electrons are taken to have one mean free path λ, which isn't calculated. Correlations that make electrons heavier are left out."], "values": {"plasma_frequency_eV": 7.25, "rms_fermi_velocity_1e5_m_per_s": 11.2, "resistivity_times_mean_free_path_1e-16_ohm_m2": 10.8, "lowest_plasma_frequency_eV": 6.89, "highest_plasma_frequency_eV": 7.43, "resistivity_times_mean_free_path_along_best_axis_1e-16_ohm_m2": 10.3, "resistivity_times_mean_free_path_along_worst_axis_1e-16_ohm_m2": 12.0}, "structure": {"cell": {"a": 4.277, "c": 6.937}, "sites": [["Au", "1a", 0, 0, 0], ["Au", "4i", 0, 0.5, 0.2933], ["In", "1c", 0.5, 0.5, 0], ["Si", "1b", 0, 0, 0.5]], "relaxed_in": "r²SCAN", "starting_structure": "a calculated one from the Alexandria database"}, "ground_state": {"method": "r²SCAN", "program": "dft", "energy_above_hull_meV_per_atom": 27, "magnetic_order": "none"}, "notes_on_the_results": {"notes": ["The plasma frequency is 7.43 eV in the ab plane and 6.89 along c, with a root mean square of 7.25. On their own k-mesh, these sums have 0.29 states per eV and atom at the Fermi level.", "The resistivity times λ is 10.3 × 10⁻¹⁶ Ω m² in the ab plane and 12.0 along c, with a harmonic mean of 10.8."]}, "run_times": {"this_property": ["r²SCAN single point with band energies, 2 runs (7 atoms, 384 k-points): 12 s (bands at 72 k-points) and 22 s (bands at 165 k-points) on 4 vCPUs.", "r²SCAN single point with band energies (7 atoms, 384 k-points, bands at 320 k-points): 9 s on 16 vCPUs (AMD EPYC).", "BoltzTraP2, band interpolation and Boltzmann transport, 2 runs (7 atoms, 5 bands): 9 s (72 irreducible k-points) and 12 s (165 irreducible k-points) on 4 vCPUs (AMD EPYC).", "Together these used 6.1 vCPU-minutes."]}}